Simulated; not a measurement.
{"material": "amorphous Al₅₂Zr₂₁P₁₅Sr₁₂ oxide", "family": "silicate glasses and oxynitrides", "design": {"base": "Al", "second": "Sr", "second_percent": 12, "third": "P", "third_percent": 15, "fourth": "Zr", "fourth_percent": 21, "nitrogen": 0}, "nominal_atomic_percent": {"Al": 19.29, "O": 62.89, "P": 5.57, "Sr": 4.45, "Zr": 7.79}, "method": "One cell of this glass, which learned potentials quenched from the melt and DFT then relaxed. One cell's values scatter about the glass's. Springs kept the hot anions from pairing. So fast a quench leaves more disorder than a real glass has, and the composition may really crystallise or unmix. VASP then calculated the cells in r²SCAN+rVV10 at one k-point, without spin. A cell counts as relaxed if no force is over 0.15 eV/Å. A learned potential proposes how the ions follow a strain or a field, and directions in which it slides are pinned. That can leave one cell's modulus a fifth too high. The moduli are Voigt's averages, an upper bound. Neighbours are counted within 1.32 times the cation's usual distance to its three nearest anions, and their means are over the cations. The mean bond length averages each kind of bond's median. The formation energy is from the elements' crystals and molecules, whose runs had their own cutoff and k-meshes, with no correction. The electrons' responses are plain r²SCAN's. The spectrum is of independent electrons on a finer mesh, with the empty bands raised by HSE06's shift. Tauc's line is fitted where α is 30,000 to 200,000 per cm, and no gap is given where it ends well below the cells' lowest transitions. The index is at 633 nm, from ε∞ in a finite field, with that spectrum's dispersion.", "check_against_measurements": {"summary": "Against measurements on dense films and bulk glasses of oxides and oxynitrides, this method's mean error, and its root-mean-square error in a change, were: density 1% low and 5% (45 cases); Young's modulus 18% low and 21% (29 cases); index 1% high and 3% (34 cases); dielectric constant κ 3% low and 37% (76 cases); Tauc gap 13% low and 23% (31 cases, and 1 with no value). Over amorphous materials of all sorts, they were 1% high and 2% for 50 bond lengths, and 1% high and 13% for 53 coordination numbers. No formation energy or thermal conductivity was compared.", "properties": {"density": {"bar": "met", "least_change_taken_as_resolved": "12%"}, "Young's modulus": {"bar": "missed, with an error in a change of 21% (23% among films), against a bar of 11% and 64% for predicting no change", "least_change_taken_as_resolved": "26%"}, "refractive index": {"bar": "missed, with an error in a change of 4.1% among films, against a bar of 3.5% and 19% for predicting no change", "least_change_taken_as_resolved": "7%"}, "dielectric constant κ": {"bar": "missed, with an error in a change of 37% (45% among films), against a bar of 15% and 90% for predicting no change", "least_change_taken_as_resolved": "45%"}, "Tauc gap": {"bar": "missed, with an error in a change of 23%, against a bar of 9% and 39% for predicting no change", "least_change_taken_as_resolved": "26%"}, "mean bond length": {"bar": "missed, with an error in a change of 2.7% among films, against a bar of 2% and 22% for predicting no change", "least_change_taken_as_resolved": "4%"}, "mean coordination number": {"bar": "missed, with an error in a change of 13% (15% among films), against a bar of 10% and 69% for predicting no change", "least_change_taken_as_resolved": "17%"}}}, "atoms_in_the_cell": {"Al": 19, "O": 62, "P": 5, "Sr": 5, "Zr": 8}, "density_g_per_cm3": 3.825, "youngs_modulus_gpa": 88.318, "mean_coordination": 5.405, "mean_bond_length_angstrom": 2.059, "formation_energy_ev_per_atom": -3.233, "static_dielectric_constant": 11.541, "refractive_index": 1.767, "tauc_gap_ev": 5.951, "bulk_modulus_gpa": 77.376, "shear_modulus_gpa": 33.715, "electronic_dielectric_constant": 3.06, "hse06_gap_between_levels_at_gamma_ev": 5.784, "failures": [], "structure_from_the_learned_potential": {"cubic_cell_side_angstrom": 10.705, "positions_angstrom": {"Al": [[0.937, 10.231, 1.118], [7.171, 2.114, 10.363], [6.41, 7.439, 7.154], [5.304, 6.712, 4.796], [2.511, 7.218, 3.231], [5.241, 3.939, 0.269], [4.225, 4.819, 6.824], [3.926, 8.908, 5.558], [2.17, 4.182, 4.521], [2.251, 7.612, 0.788], [4.333, 0.907, 0.145], [8.428, 2.392, 3.025], [5.117, 10.167, 8.106], [9.668, 10.012, 3.511], [7.757, 5.665, 9.727], [8.005, 0.731, 7.842], [7.916, 4.329, 1.266], [8.18, 7.426, 4.285], [3.118, 10.372, 2.757]], "O": [[8.816, 0.678, 2.771], [1.007, 10.604, 7.187], [5.527, 3.647, 7.205], [4.433, 5.175, 10.081], [0.256, 2.469, 6.598], [0.539, 3.601, 1.465], [1.634, 0.578, 2.381], [5.461, 6.034, 6.439], [8.896, 5.774, 0.601], [5.449, 8.304, 8.438], [0.537, 6.313, 6.182], [6.878, 10.258, 8.365], [6.582, 6.836, 10.691], [8.312, 9.131, 4.083], [6.606, 6.873, 3.559], [5.768, 8.756, 1.456], [1.867, 5.554, 3.493], [5.684, 8.375, 5.695], [10.408, 7.299, 8.96], [5.409, 2.262, 10.42], [7.033, 4.095, 10.239], [9.207, 10.601, 6.889], [0.776, 6.727, 1.373], [9.146, 4.855, 8.797], [6.693, 2.376, 3.4], [7.982, 6.874, 5.969], [9.484, 6.578, 3.53], [2.442, 8.844, 2.141], [10.204, 9.472, 1.898], [6.941, 0.316, 0.323], [7.632, 6.833, 8.377], [9.426, 4.421, 6.206], [2.96, 3.977, 6.013], [8.246, 2.502, 1.078], [8.559, 9.009, 10.584], [2.663, 1.468, 10.64], [4.555, 10.175, 9.843], [0.41, 3.812, 4.462], [0.028, 0.739, 0.141], [1.177, 8.886, 10.685], [8.757, 4.154, 2.842], [2.335, 8.071, 6.334], [2.711, 6.95, 9.933], [3.827, 9.961, 6.967], [4.957, 4.926, 4.217], [4.887, 1.32, 7.782], [1.105, 7.937, 4.223], [7.134, 1.837, 6.736], [1.982, 4.496, 9.811], [9.108, 2.429, 4.784], [2.838, 2.774, 3.634], [4.334, 0.648, 1.93], [3.274, 5.678, 7.986], [3.932, 3.517, 1.461], [8.492, 1.613, 9.269], [3.828, 7.498, 4.327], [6.163, 4.632, 1.747], [0.012, 10.582, 4.854], [3.697, 10.207, 4.361], [5.032, 2.035, 5.362], [10.528, 8.588, 6.311], [3.554, 6.724, 1.743]], "P": [[10.166, 3.23, 5.572], [1.017, 7.656, 5.705], [5.624, 2.17, 6.769], [10.549, 10.209, 6.336], [3.048, 5.497, 9.48]], "Sr": [[6.257, 10.442, 3.384], [2.316, 8.978, 8.579], [7.288, 4.36, 5.21], [0.05, 2.972, 9.426], [2.664, 1.314, 5.937]], "Zr": [[9.45, 6.232, 7.452], [10.618, 5.265, 2.639], [10.046, 7.608, 0.118], [4.888, 3.241, 3.248], [2.143, 2.48, 1.57], [5.572, 6.796, 1.723], [8.919, 0.211, 0.716], [6.455, 8.967, 10.201]]}}, "structure_relaxed_by_dft": {"cubic_cell_side_angstrom": 10.707, "positions_angstrom": {"Al": [[0.943, 10.246, 1.097], [7.166, 2.12, 10.367], [6.412, 7.454, 7.173], [5.315, 6.716, 4.816], [2.525, 7.216, 3.231], [5.233, 3.947, 0.271], [4.239, 4.822, 6.805], [3.918, 8.91, 5.569], [2.174, 4.175, 4.535], [2.257, 7.6, 0.787], [4.354, 0.899, 0.17], [8.432, 2.395, 3.013], [5.111, 10.155, 8.122], [9.681, 10.021, 3.491], [7.73, 5.687, 9.731], [7.999, 0.72, 7.836], [7.917, 4.343, 1.261], [8.192, 7.434, 4.297], [3.12, 10.368, 2.768]], "O": [[8.84, 0.692, 2.755], [0.998, 10.59, 7.183], [5.523, 3.636, 7.197], [4.406, 5.131, 10.037], [0.252, 2.443, 6.568], [0.542, 3.618, 1.452], [1.639, 0.568, 2.377], [5.497, 6.03, 6.454], [8.876, 5.801, 0.582], [5.435, 8.295, 8.457], [0.53, 6.324, 6.165], [6.879, 10.236, 8.352], [6.545, 6.83, 10.698], [8.326, 9.137, 4.069], [6.622, 6.863, 3.588], [5.781, 8.756, 1.491], [1.888, 5.556, 3.514], [5.68, 8.38, 5.716], [10.423, 7.311, 8.951], [5.408, 2.266, 10.435], [7.023, 4.104, 10.251], [9.204, 10.598, 6.885], [0.779, 6.724, 1.382], [9.115, 4.869, 8.798], [6.697, 2.377, 3.389], [7.999, 6.891, 5.982], [9.489, 6.577, 3.539], [2.478, 8.834, 2.138], [10.21, 9.478, 1.88], [6.938, 0.323, 0.33], [7.638, 6.871, 8.395], [9.436, 4.409, 6.22], [2.948, 3.965, 6.039], [8.252, 2.515, 1.068], [8.558, 9.004, 10.587], [2.682, 1.458, 10.662], [4.577, 10.174, 9.866], [0.411, 3.825, 4.465], [0.025, 0.753, 0.132], [1.188, 8.884, 10.691], [8.769, 4.158, 2.83], [2.322, 8.082, 6.31], [2.688, 6.92, 9.935], [3.818, 9.95, 6.988], [4.944, 4.927, 4.249], [4.9, 1.308, 7.784], [1.104, 7.942, 4.198], [7.134, 1.83, 6.734], [1.968, 4.486, 9.709], [9.105, 2.448, 4.768], [2.833, 2.772, 3.639], [4.344, 0.652, 1.956], [3.3, 5.733, 7.951], [3.933, 3.513, 1.468], [8.478, 1.6, 9.268], [3.841, 7.501, 4.334], [6.156, 4.635, 1.759], [0.003, 10.598, 4.846], [3.686, 10.208, 4.378], [5.037, 2.024, 5.363], [10.525, 8.597, 6.277], [3.556, 6.704, 1.74]], "P": [[10.167, 3.23, 5.563], [1.009, 7.662, 5.68], [5.625, 2.16, 6.769], [10.542, 10.215, 6.324], [3.04, 5.494, 9.431]], "Sr": [[6.255, 10.444, 3.43], [2.289, 8.94, 8.566], [7.302, 4.355, 5.213], [10.7, 2.993, 9.455], [2.668, 1.305, 5.966]], "Zr": [[9.455, 6.238, 7.452], [10.637, 5.261, 2.658], [10.052, 7.611, 0.118], [4.887, 3.239, 3.256], [2.142, 2.479, 1.576], [5.574, 6.8, 1.752], [8.916, 0.213, 0.699], [6.454, 8.955, 10.213]]}}, "run_times": ["melt and quench on the learned potential PET-MAD-S 1.6 (with VASP's single points, to correct its pressure), 6 runs (99 to 103 atoms): 5,131 to 6,832 s each on 4 vCPUs (AMD EPYC, Intel Xeon).", "r²SCAN+rVV10 relaxation in VASP, 6 runs (99 to 103 atoms): 432 to 1,910 s each on 16 vCPUs (AMD EPYC).", "r²SCAN response to a field in VASP, 4 runs (99 to 103 atoms): 690 to 1,632 s each on 16 vCPUs (AMD EPYC, Intel Xeon).", "r²SCAN+rVV10 force constants in VASP, 4 runs (99 to 103 atoms): 387 to 603 s each on 16 vCPUs (AMD EPYC, Intel Xeon).", "r²SCAN+rVV10 elastic constants in VASP, 6 runs (99 to 103 atoms): 519 to 915 s each on 16 vCPUs (AMD EPYC, Intel Xeon).", "HSE06 levels in VASP, 4 runs (99 to 103 atoms): 173 to 269 s each on 16 vCPUs (AMD EPYC).", "r²SCAN optical spectrum in VASP, 4 runs (99 to 103 atoms): 541 to 881 s each on 16 vCPUs (AMD EPYC)."]}